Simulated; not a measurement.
{"material": "amorphous In₁₂Se₈₈", "family": "infrared chalcogenide glasses", "design": {"base": "Se", "second": "In", "second_percent": 12, "third": null, "third_percent": 0, "fourth": null, "fourth_percent": 0}, "nominal_atomic_percent": {"In": 12.0, "Se": 88.0}, "method": "One cell of this glass. A learned potential (a NEP) made a melt of about 100 atoms at 1400 K. The DFT code then cooled it on r²SCAN+rVV10's own forces, from 1200 to 300 K at 14 K/ps under 0.3 GPa, at Γ, with large-core PAW datasets, a cutoff of 300 eV, a smearing of 0.15 eV, steps of 10 fs and a loose convergence of the electrons. It then relaxed the atoms and the volume at 0 K, with its usual datasets. One cell's values scatter about the glass's. The load was chosen to bring six trial glasses near their measured densities when a learned potential cooled them. So fast a quench leaves more disorder than a real glass has, and the composition may really crystallise or unmix. The DFT code calculated the cells in r²SCAN+rVV10 at Γ, without spin. A cell counts as relaxed if no force is over 0.15 eV/Å. A learned potential proposes how the ions follow a strain or a field, and directions in which it slides are pinned. That can leave one cell's modulus a fifth too high. The moduli are Voigt's averages, an upper bound. Neighbours are counted within 0.4 Å of the sum of their covalent radii but not across four-membered rings, and their means are over the atoms. The mean bond length averages each kind of bond's median. The formation energy is from the elements' crystals, in the same build and at the same cutoff but on their own k-meshes, with no correction. The electrons' responses are plain r²SCAN's. ε∞ and the Born charges are by perturbation theory, on a shifted 2×2×2 mesh. The spectrum is the DFT code's, of independent electrons on a 2×2×2 mesh, with the empty bands raised by HSE06's shift. Tauc's line is fitted where α is 100,000 to 400,000 per cm. The index is at 1550 nm, from that spectrum alone. The index leaves out the defects' absorption, below the Tauc gap or under 0.25 eV in r²SCAN. From that cut up to the foot of the range of Tauc's fit, or to 0.2 eV above the cut if that is higher, ε₂ is capped by a curve of Tauc's form, (1 − cut/E)², which is scaled to meet the spectrum there, so that ε₂ falls to zero with no step. That shape is a choice. The cut, and the share of ε₂ that the cap keeps, are the whole glass's. A nearly gapless cell's index can be a fifth from the others'. In plain r²SCAN this cell's gap is 1.07 eV at Γ, but 0.97 eV on the spectrum's mesh, so a gap at Γ overstates its band gap.", "check_against_measurements": "None of these values has been checked against measurements.", "atoms_in_the_cell": {"In": 12, "Se": 88}, "density_g_per_cm3": 4.571, "youngs_modulus_gpa": null, "mean_coordination": 2.5, "mean_bond_length_angstrom": 2.496, "formation_energy_ev_per_atom": -0.092, "static_dielectric_constant": 11.402, "refractive_index": 2.759, "tauc_gap_ev": 1.303, "bulk_modulus_gpa": null, "shear_modulus_gpa": null, "electronic_dielectric_constant": 7.796, "hse06_gap_between_levels_at_gamma_ev": 1.567, "failures": [], "structure_relaxed_by_dft": {"cubic_cell_side_angstrom": 14.463, "positions_angstrom": {"In": [[9.155, 0.747, 2.668], [7.971, 5.936, 10.498], [0.755, 0.69, 6.02], [6.481, 13.127, 12.664], [7.99, 8.114, 6.866], [5.156, 1.085, 1.784], [4.35, 6.234, 8.682], [4.019, 7.308, 12.39], [5.401, 10.735, 9.06], [7.196, 3.572, 0.454], [1.98, 9.458, 9.724], [8.415, 10.211, 11.389]], "Se": [[10.389, 2.007, 10.536], [0.702, 11.549, 8.968], [10.061, 12.294, 7.461], [13.137, 11.395, 12.211], [11.696, 13.205, 11.698], [4.48, 7.18, 0.447], [12.24, 13.065, 6.858], [9.343, 10.628, 2.505], [7.007, 0.669, 11.168], [0.589, 7.371, 10.464], [13.087, 9.287, 5.348], [11.143, 13.556, 2.636], [8.867, 8.303, 3.024], [5.08, 7.394, 4.831], [2.399, 5.887, 10.842], [3.813, 8.908, 8.001], [3.271, 0.905, 4.825], [11.411, 13.335, 0.329], [14.19, 2.835, 4.838], [6.85, 7.243, 0.373], [3.878, 12.843, 8.86], [12.622, 10.343, 1.773], [5.338, 11.267, 5.861], [2.594, 1.98, 12.007], [7.879, 13.799, 4.83], [1.039, 8.79, 13.35], [5.416, 14.326, 7.867], [5.828, 10.762, 11.693], [0.15, 12.997, 4.762], [4.982, 13.142, 0.459], [11.65, 2.804, 1.751], [1.033, 4.113, 1.545], [7.762, 1.012, 0.486], [10.884, 4.188, 5.741], [6.272, 6.088, 6.568], [9.914, 8.1, 5.086], [6.151, 1.931, 4.162], [12.441, 0.868, 7.352], [11.475, 7.86, 11.299], [2.946, 9.783, 12.234], [8.663, 11.833, 13.651], [7.875, 10.145, 8.563], [0.617, 5.029, 13.999], [13.461, 0.195, 14.335], [10.914, 2.262, 12.782], [13.348, 10.504, 10.068], [10.037, 4.419, 13.167], [1.614, 9.475, 1.058], [9.296, 11.894, 5.252], [6.346, 9.34, 4.699], [7.531, 11.344, 1.264], [7.505, 5.596, 1.933], [5.917, 7.478, 10.583], [7.314, 4.088, 8.678], [0.305, 11.349, 1.442], [12.593, 5.674, 5.701], [13.878, 2.915, 10.638], [9.703, 6.504, 8.438], [2.456, 5.787, 6.758], [2.742, 13.331, 14.134], [5.836, 12.716, 4.143], [0.86, 4.584, 7.996], [2.641, 0.557, 2.597], [1.834, 1.168, 8.337], [9.296, 7.809, 12.202], [11.918, 3.568, 9.562], [0.831, 8.705, 5.9], [12.035, 2.017, 5.105], [7.364, 14.024, 9.126], [7.824, 3.979, 12.385], [4.57, 3.087, 12.506], [2.041, 5.769, 2.982], [12.957, 8.487, 3.123], [12.71, 5.886, 14.328], [2.976, 3.389, 5.554], [2.093, 9.957, 4.384], [2.325, 12.105, 5.226], [5.086, 3.743, 9.3], [3.04, 14.108, 11.948], [13.519, 6.054, 7.898], [13.64, 1.399, 1.791], [4.514, 3.343, 0.453], [3.878, 4.488, 3.665], [8.295, 2.9, 3.845], [9.931, 12.243, 10.483], [0.043, 0.795, 9.789], [12.237, 5.106, 1.954], [11.058, 8.338, 9.049]]}}, "notes_on_the_results": {"why_null": "Values of youngs_modulus_gpa, bulk_modulus_gpa and shear_modulus_gpa that aren't known to be sound are left out."}, "run_times": ["melt and quench on a learned NEP in LAMMPS, and an anneal on PET-MAD-S 1.6, of which only 4 hot melts are used here, 6 runs (100 atoms): 1,015 to 1,211 s each on 4 vCPUs (AMD EPYC).", "r²SCAN+rVV10 dynamics in the DFT code, for one of a quench's four stages, 16 runs (100 atoms): 167 to 252 s each on one H100.", "r²SCAN+rVV10 relaxation, 4 runs (100 atoms): 157 to 282 s each on 8 vCPUs (AMD EPYC, Intel Xeon).", "r²SCAN optical spectrum and HSE06 levels in the DFT code, 4 runs (100 atoms): 115 to 415 s each on 16 vCPUs (AMD EPYC, Intel Xeon).", "r²SCAN+rVV10 elastic constants in the DFT code, with the ions' moves proposed by the learned potential PET-MAD-S 1.6, 4 runs (100 atoms): 204 to 325 s each on 16 vCPUs (AMD EPYC, Intel Xeon).", "r²SCAN response to a field in the DFT code, 3 runs (100 atoms): 20 to 25 s each on one H100.", "r²SCAN+rVV10 force constants in the DFT code, along moves proposed by the learned potential PET-MAD-S 1.6, 3 runs (100 atoms): 130 to 229 s each on 16 vCPUs (AMD EPYC, Intel Xeon)."]}